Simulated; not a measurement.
{"formula": "K3Dy3PaS8", "space_group": "R-3m", "property": "effective masses", "method": {"name": "r²SCAN+rVV10 without spin–orbit coupling or phonons, as the bare bands' conductivity masses, averaged over each edge's carriers at 300 K", "program": "Our DFT code and BoltzTraP2 26.3.1", "known_error": "We have no test on magnets or on bands as narrow as its holes', whose masses depend strongly on the functional, and whose real carriers often hop as small polarons."}, "notes": ["A carrier's mass is the harmonic mean over directions.", "The distance to the next band is the least at one k-point, among the states within 0.1 eV of the edge.", "The masses are averaged over magnetic domains.", "Real 4f levels, which are left out, can lie within the gap, and then take the place of a band edge.", "The moments are held in their order, which a real crystal may have lost at 300 K. Another order, even of nearly the same energy, can halve or double a heavy mass.", "Values are capped at 50 mₑ. A heavier mass is only rough, and the interpolation's noise can make it far too light.", "In reality an actinide's 5f bands are much changed by spin–orbit coupling and by correlation, which are left out, so the figures for any edge that is made of them are only a rough guide.", "The remaining notes are on the crystal's structure and ground state.", "Few compounds of Pa have been made, so a missing competing phase is likelier than usual.", "Dy is calculated as trivalent, with its 4f electrons held in the core, so their moment and levels are left out. Its PAW file is pslibrary's, regenerated with an added f projector that was set by agreement with VASP.", "A partly filled 5f shell has several states in r²SCAN, and a calculation can end in one that is up to 0.1 eV per atom above the lowest, with another gap and another ranking of the magnetic orders.", "r²SCAN puts the filled 5f levels of protactinium too high and the empty ones too low, so the real gap may be much wider than r²SCAN's.", "The ground state's values with spin–orbit coupling are our DFT code's without it, plus the changes that VASP finds in r²SCAN, since our DFT code can't add it with our PAW files that hold 4f electrons in the core.", "r²SCAN+rVV10 can choose the wrong magnetic order, or give one to a crystal that really has none."], "caution": "Some of these results are doubtful; see the notes after them.", "values": {"electron_mass_mₑ": 0.85, "electron_masses_by_direction_mₑ": {"in the ab plane": 0.83, "along c": 0.89}, "electron_density_of_states_mass_mₑ": 0.78, "effective_density_of_conduction_states_at_300_K_per_cm3": 1.7e+19, "distance_to_the_next_conduction_band_of_its_spin_eV": 0.13, "hole_mass_mₑ": "over 50", "hole_masses_by_direction_mₑ": {"in the ab plane": "over 50", "along c": "over 50"}, "hole_density_of_states_mass_mₑ": 16, "effective_density_of_valence_states_at_300_K_per_cm3": 1.7e+21, "distance_to_the_next_valence_band_of_its_spin_eV": 2.26}, "structure": {"cell": {"a": 8.027, "c": 22.032}, "sites": [["K", "9d", 0.5, 0, 0.5], ["Dy", "9e", 0.5, 0, 0], ["Pa", "3a", 0, 0, 0], ["S", "6c", 0, 0, 0.266], ["S", "18h", 0.1662, 0.8338, 0.0668]], "relaxed_in": "r²SCAN+rVV10", "starting_structure": "a calculated one from the Alexandria database"}, "ground_state": {"method": "r²SCAN+rVV10", "program": "our DFT code", "energy_above_hull_meV_per_atom": 21, "magnetic_order_without_4f_moments": "antiferromagnetic", "kind_of_order_is_decided_in_this_method": false}, "notes_on_the_results": {"notes": ["Holes: 140 mₑ in the ab plane and 760 along c, with a harmonic mean of 190. Their density-of-states mass, with all bands and valleys, is 16.3 mₑ. At the edge's own wavevector, the next band of its spin lies 2.26 eV lower. Among the states within 0.1 eV of the edge, that vertical distance is no smaller.", "The gap of these bands, 0.56 eV, is well under HSE06's, 1.84, so their edges may be other states than the real ones, or have other shapes.", "The magnetic cell is twice as large as the crystal's primitive cell. That folds the bands, so the next band can be the same one, brought from another wavevector.", "The remaining notes are on the crystal's structure and ground state.", "The ground state's moments on protactinium are the spins alone, without the orbital moments that spin–orbit coupling brings. The real moments on protactinium, and their order, may be quite different, or they may vanish.", "The magnetic order is undecided, since the lowest states are too close to rank with confidence. The spins lie 8.0 Å or more apart and hardly couple, so they would be paramagnetic at all but the lowest temperatures.", "The gap depends on the order: in r²SCAN+rVV10 and on the same k-points, another state, with a net moment of 1.0 μB per formula unit, has a gap that is 0.06 eV narrower.", "The ground state's band edges weren't searched for again with spin–orbit coupling, so its gap with that may be too wide."]}, "run_times": {"this_property": ["Our DFT code, r²SCAN+rVV10 single point with band energies, 5 runs (30 atoms, 64 k-points, spin-polarised): from 38 s (bands at 23 k-points) to 5.5 min (bands at 320 k-points) on 16 vCPUs, summing to 13 min.", "BoltzTraP2, band interpolation and Boltzmann transport (30 atoms, 14 bands, 291 irreducible k-points): 4 s on 4 vCPUs (AMD EPYC).", "Together these used 3.6 vCPU-hours."]}}